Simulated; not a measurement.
{"formula": "Ca3Pd7Ga2", "space_group": "R-3m", "property": "orbital make-up of the electronic states", "method": {"name": "r²SCAN, with Löwdin's projections of the states", "program": "our DFT code", "known_error": "In our tests on 61 crystals, our DFT code and VASP agreed within 0.05 eV on a centre and 1 point on a share nine times in ten, but another choice of orbitals often changes a share by 10 to 60% of itself, and typically moves a centre by 0.1 eV, or by 0.3 for an early metal's d and 0.7 for a metal's p."}, "notes": ["Our DFT code projects the states on free atoms' orbitals, made orthogonal by Löwdin's method, and our own script averages over energy, so counts and shares are approximate.", "A shell's centre is the mean energy of the middle 80% of its filled states, over all its element's atoms, and its marks are the means around their 10% and 90% points. Its count includes its share of the bonds, so a formally empty shell has one too.", "Energies are from the Fermi level, and states are counted down to −12 eV, or −17 for Ga 4s and Ga 4p. A shell may have gaps between its marks, so its centre is a mean and needn't be a level. Weight in a distant band can pull a mark far out, and the centre too.", "Densities of states are of both spins, and are converged to about 5%, except beside narrow peaks and in dips. Those at the Fermi level are averaged over about 0.1 eV, so beside a steep edge they take in its tail.", "The rest of the states lies in shells that aren't named, such as most elements' outer s, or in no orbital, as between the atoms. Most metals' empty p shells aren't projected on, so their neighbours' counts and shares take in part of that weight.", "The empty d shell of Ca is projected on for the shares, and not for the counts.", "The d shell of Ca is wide enough to take in part of the neighbours' states, so its weight at the Fermi level can be too high."], "values": {"filled_shells": {"Pd 4d": {"electrons_per_atom": 9.4, "centre_eV": -3.03, "lower_mark_eV": -4.6, "upper_mark_eV": -1.5}, "Ga 4s": {"electrons_per_atom": 1.3, "centre_eV": -6.8, "lower_mark_eV": -8.9, "upper_mark_eV": -1.3}, "Ga 4p": {"electrons_per_atom": 2.2, "centre_eV": -3.61, "lower_mark_eV": -6.2, "upper_mark_eV": -0.5}}, "states_at_the_fermi_level_per_eV_per_atom": 0.33, "mean_states_per_eV_per_atom_in_ranges_from_the_fermi_level": {"−1.5 to 0 eV": 0.47, "−0.3 to 0 eV": 0.36, "0 to 0.3 eV": 0.34, "0 to 1.5 eV": 0.41}, "shares_at_the_fermi_level_percent": {"Pd 4d": 29, "Ga 4p": 24, "Ca 3d": 17, "Ga 4s": 3, "the rest": 27}, "states_at_the_fermi_level_per_eV_per_atom_of_its_element": {"Ca 3d": 0.23, "Pd 4d": 0.16, "Ga 4s": 0.053, "Ga 4p": 0.47}}, "structure": {"cell": {"a": 5.551, "c": 24.83}, "sites": [["Ca", "3a", 0, 0, 0], ["Ca", "6c", 0, 0, 0.1407], ["Pd", "3b", 0, 0, 0.5], ["Pd", "18h", 0.1663, 0.8337, 0.2555], ["Ga", "6c", 0, 0, 0.3332]], "relaxed_in": "r²SCAN", "starting_structure": "a calculated one from the Alexandria database"}, "ground_state": {"method": "r²SCAN", "program": "our DFT code", "energy_above_hull_meV_per_atom": 6, "magnetic_order": "none"}, "notes_on_the_results": {"notes": ["Within 1.5 eV of the Fermi level the density of states, per eV and atom and averaged over about 0.1 eV, is highest (0.88) at the lower end of that range. Within 1.5 eV of the Fermi level it is lowest (0.32) at −0.05 eV."]}, "run_times": {"this_property": ["Our DFT code, r²SCAN single point with density of states, 2 runs (12 atoms, 8×8×8 k-mesh, 14×14×14 k-mesh for the density of states): 41 to 42 s each on 16 vCPUs (AMD EPYC).", "Of these, the runs added for the analysis of the shells (methods run: r²SCAN) used 11 vCPU-minutes.", "Of these, the runs added for the analysis of the Fermi level (methods run: r²SCAN) used 11 vCPU-minutes.", "A calculation may also rest on runs that weren't added for it."]}}